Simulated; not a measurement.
{"formula": "C12H18N4O6U", "space_group": "P-1", "property": "orbital make-up of the electronic states", "method": {"name": "r²SCAN+rVV10, with Löwdin's projections of the states", "program": "our DFT code", "known_error": "In our tests on 61 crystals, our DFT code and VASP agreed within 0.05 eV on a centre and 1 point on a share nine times in ten, but another choice of orbitals often changes a share by 10 to 60% of itself, and typically moves a centre by 0.1 eV, or by 0.3 for an early metal's d and 0.7 for a metal's p."}, "notes": ["Our DFT code projects the states on free atoms' orbitals, made orthogonal by Löwdin's method, and our own script averages over energy, so counts and shares are approximate.", "A shell's centre is the mean energy of the middle 80% of its filled states, over all its element's atoms, and its marks are the means around their 10% and 90% points. Its count includes its share of the bonds, so a formally empty shell has one too.", "What a shell has below the lowest energy that is counted, as in the 2s bands of N, O and F, is left out, so its count can be short.", "Energies are from the valence-band top, and states are counted down to −12 eV. A shell may have gaps between its marks, so its centre is a mean and needn't be a level. Weight in a distant band can pull a mark far out, and the centre too.", "In reality the 5f states of U are much changed by spin–orbit coupling and by correlation, which are left out, so their figures are only a rough guide.", "The shares of the highest filled and the lowest empty state are means over any states that are degenerate with them. Those within 0.3 eV can differ, since a flatter band nearby can outweigh that state.", "The rest of the states lies in shells that aren't named, such as most elements' outer s, or in no orbital, as between the atoms. Most metals' empty p shells aren't projected on, so their neighbours' counts and shares take in part of that weight.", "The d shell of U is wide enough to take in part of the neighbours' states, so its weight in the filled states can be too high.", "The remaining notes are on the crystal's structure and ground state.", "In a crystal of molecules, the gap in r²SCAN+rVV10 was typically 35 to 45% narrower than by G₀W₀ in our tests.", "With spin–orbit coupling a gap in r²SCAN+rVV10 is usually too narrow, so it needn't be nearer the real one than the gap without."], "structure": {"cell": {"a": 7.297, "b": 7.767, "c": 7.859, "alpha": 106.14, "beta": 92.77, "gamma": 113.14}, "sites": [["N", "2i", 0.2493, 0.1181, 0.2874], ["N", "2i", 0.4605, 0.7733, 0.5329], ["H", "2i", 0.0837, 0.1866, 0.4957], ["H", "2i", 0.1711, 0.5623, 0.4013], ["H", "2i", 0.198, 0.5976, 0.8318], ["H", "2i", 0.1837, 0.7596, 0.5929], ["H", "2i", 0.2316, 0.801, 0.385], ["H", "2i", 0.2844, 0.7046, 0.069], ["H", "2i", 0.4331, 0.6172, 0.9289], ["H", "2i", 0.4524, 0.3291, 0.7178], ["H", "2i", 0.5101, 0.0978, 0.184], ["U", "1a", 0, 0, 0], ["C", "2i", 0.1759, 0.39, 0.9688], ["C", "2i", 0.2261, 0.1908, 0.4614], ["C", "2i", 0.2482, 0.7205, 0.474], ["C", "2i", 0.2776, 0.5898, 0.9481], ["C", "2i", 0.4059, 0.2592, 0.5745], ["C", "2i", 0.4396, 0.1409, 0.2957], ["O", "2i", 0.0484, 0.2457, 0.8406], ["O", "2i", 0.1921, 0.9514, 0.8906], ["O", "2i", 0.2201, 0.3621, 0.114]], "relaxed_in": "r²SCAN+rVV10", "starting_structure": "a measured one from the Crystallography Open Database"}, "values": {"filled_shells": {"N 2p": {"electrons_per_atom": 3.2, "centre_eV": -4.37, "lower_mark_eV": -9.3, "upper_mark_eV": -1.1}, "H 1s": {"electrons_per_atom": 0.6, "centre_eV": -5.32, "lower_mark_eV": -8.7, "upper_mark_eV": -3.3}, "U 6d": {"electrons_per_atom": 1.7, "centre_eV": -3.63, "lower_mark_eV": -6.4, "upper_mark_eV": -1.8}, "U 5f": {"electrons_per_atom": 2.5, "centre_eV": -2.12, "lower_mark_eV": -3.4, "upper_mark_eV": -1.3}, "C 2p": {"electrons_per_atom": 2.7, "centre_eV": -4.85, "lower_mark_eV": -8.4, "upper_mark_eV": -0.7}, "O 2p": {"electrons_per_atom": 4.5, "centre_eV": -3.02, "lower_mark_eV": -6.4, "upper_mark_eV": -1.1}}, "shares_within_0.3_eV_of_the_valence_band_top_percent": {"C 2p": 91, "N 2p": 5, "O 2p": 2, "H 1s": 1, "the rest": 1}, "shares_within_0.3_eV_of_the_conduction_band_bottom_percent": {"U 5f": 97, "O 2p": 1, "C 2p": 1}, "shares_of_the_highest_filled_state_percent": {"C 2p": 92, "N 2p": 5, "O 2p": 2, "the rest": 1}, "shares_of_the_lowest_empty_state_percent": {"U 5f": 98, "C 2p": 1}}, "ground_state": {"method": "r²SCAN+rVV10", "program": "our DFT code", "energy_above_hull_meV_per_atom": 161, "magnetic_order": "none"}, "run_times": {"this_property": ["Our DFT code, r²SCAN+rVV10 single point with density of states (41 atoms, 4×4×4 k-mesh, 576-point k-mesh for the density of states): 3.0 min on 16 vCPUs (Intel Xeon)."]}}